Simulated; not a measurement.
{"formula": "In3GaAs4", "space_group": "P-43m", "property": "point defect", "of": {"defect": "As on In's site"}, "method": {"name": "r²SCAN+rVV10 supercell at one k-point, searched from several starting structures in PBEsol, corrected for its size, and set against HSE06's band edges", "program": "VASP 6.6.1, with our DFT code for the band edges and the permittivity, and pydefect 0.10.1 for the correction", "known_error": "This sort of defect wasn't checked systematically, but donors' levels deeper than 0.1 eV were 0.4 eV from measured ones on average, and anion vacancies' 0.6 eV; formation energies were 0.5 eV off for Schottky and Frenkel pairs, nearly all in halides, and a like calculation of neutral oxygen vacancies was 0.8 eV off."}, "notes": ["Only the nearest neighbours are listed, so longer bonds may be left out."], "caution": "Some of these results are doubtful; see the notes after them.", "structure": {"cell": {"a": 5.973}, "sites": [["In", "3c", 0, 0.5, 0.5], ["Ga", "1a", 0, 0, 0], ["As", "4e", 0.2395, 0.2395, 0.2395]], "relaxed_in": "r²SCAN+rVV10", "starting_structure": "an ordered model of a disordered alloy, made by putting other elements into a structure from the Materials Project or the Crystallography Open Database and relaxing it with the learned potential PET-OMat"}, "values": {"host_band_gap_eV": 0.58, "stable_charges": [2, 1, 0], "further_charges_may_be_stable": true, "transition_levels": [{"charges": "+2/+1", "above_valence_band_eV": 0.32, "below_conduction_band_eV": 0.26}, {"charges": "+1/0", "above_valence_band_eV": null, "below_conduction_band_eV": null}], "formation_energy_with_fermi_level_at_valence_band_top_eV": {"+2": 0.55, "+1": 0.86, "0": null}, "formation_energy_with_fermi_level_in_mid_gap_eV": 1.13, "growth_for_these_energies": {"favours_the_defect": "most", "chemical_potentials_from_elements_at_0_K_eV": {"As": 0.0, "In": -0.72}, "in_equilibrium_with": ["the phases into which the crystal would decompose, in its place", "elemental As", "solid GaAs from the Materials Project"]}, "opposite_growth": {"chemical_potentials_from_elements_at_0_K_eV": {"As": -0.72, "In": 0.0}, "in_equilibrium_with": ["the phases into which the crystal would decompose, in its place", "elemental In", "solid GaAs from the Materials Project"], "adds_to_formation_energy_eV": 1.44}, "unpaired_electrons": {"+2": 0, "+1": 1}, "capture_of_a_carrier": {"charge_before": 1, "captures": "hole", "zero_phonon_line_eV": 0.32, "relaxation_energy_eV": 0.14, "mean_phonon_energy_meV": 21, "huang_rhys_factor": 6.5, "classical_barrier_to_nonradiative_capture_eV": 0.06, "emission_peak_if_radiative_eV": null, "emission_width_at_300_K_eV": null}}, "ground_state": {"method": "r²SCAN+rVV10", "program": "our DFT code", "energy_above_hull_meV_per_atom": 15, "magnetic_order": "none"}, "notes_on_the_results": {"notes": ["Charges from +2 to 0 were calculated, in a supercell of 48 atoms whose images lie 10.3 Å apart. There, at one mean-value k-point, away from Γ, VASP relaxed seven defect structures with PBEsol, and then, with r²SCAN+rVV10, the best at each charge that the defect held. A relaxation stops, often at its first step in the second functional, once it is predicted to gain under 4 meV more in the first or 8 meV in the second, and that gain is counted. One that runs out of steps may have up to 50 meV left. The size correction (after Kumagai and Oba) uses a static permittivity of 14.5, from our DFT code's perturbation theory with r²SCAN. That functional gives this crystal a direct gap of only 0.28 eV, so the permittivity is a rough one, from a coarse k-mesh that avoids the points of high symmetry.", "Aligned by the mean electrostatic potential, HSE06's valence-band top lies 0.14 eV below r²SCAN+rVV10's, and its conduction-band bottom 0.18 eV above r²SCAN+rVV10's, whose gap is 0.26 eV with the supercell's settings. Unless it is said below, a deep level stays put while those edges move, so its depth changes by that edge's shift.", "The level (+1/0) isn't given: a further electron may well be held like the one before it, but this method can't show how deeply. It isn't known whether the defect can turn negative.", "At a charge of +2, it has 4 As at 2.49 Å, where In had 4 As at 2.62 Å. At a charge of +1, with one unpaired electron and 75% of the atoms' spin on five As, it has 4 As at 2.55 Å, where In had 4 As at 2.62 Å.", "These energies put the crystal 15 meV per atom above its competing phases of other formulas, which is within the functional's error, so it is taken as level with them, which narrows the chemical potentials' range or fixes them.", "At a charge of +1 the defect can capture a hole from the valence-band top, which frees 0.32 eV. The atoms then move, by 2.2 amu^½ Å in mass-weighted distance, and give 0.14 eV to phonons, so the emission peaks at 0.18 eV. Of that relaxation, 0.03 eV is the correction for the cell's size, mostly for the ions' polarisation beyond it. The motion and its forces are only those within the cell. By the forces that set off that motion, the phonons' mean energy is 21 meV, and so the Huang–Rhys factor is 6.5. That makes the band 0.13 eV wide at half its height in the cold, and 0.21 eV at 300 K. The two states' parabolas cross 0.06 eV up, which is the classical barrier to capture without light. Any error in HSE06's gap passes into these energies. Stiff modes rule the phonons' mean energy, so the Huang–Rhys factor is a lower bound. By these energies so much of what the capture frees goes to phonons that it would hardly give light, so its peak and width are only for information. In our tests in GaN, this method's emission peaks were 0.15 to 0.9 eV too low.", "These further numbers aren't settled. By r²SCAN+rVV10's own states, at +2, +1 and 0, (+1/0) lies 0.08 eV inside the conduction band.", "These numbers aren't settled, and are only for information. With the Fermi level at the valence-band top, the formation energy came out at 1.44 eV or less at a charge of 0. A bound isn't a run's energy, but that of the next charge with a weakly bound carrier added.", "The remaining notes are on the crystal's structure and ground state.", "In r²SCAN+rVV10, a gap as narrow as this crystal's is often half the real one, or less."]}, "run_times": {"this_property": ["Our DFT code, r²SCAN single point, 2 runs (8 atoms): 9 s (54 k-points) and 15 s (256 k-points) on 4 vCPUs (Intel Xeon).", "Our DFT code, r²SCAN single point with band energies, 4 runs (8 atoms): from 9 s (5×5×5 k-mesh, bands at 4 k-points) to 16 s (108 k-points, bands at 51 k-points) on 4 vCPUs, summing to 47 s.", "Our DFT code, HSE06 single point with band energies, 2 runs (8 atoms, 5×5×5 k-mesh): 37 s (bands at 1 k-point) and 44 s (bands at 3 k-points) on 16 vCPUs (AMD EPYC).", "Our DFT code, r²SCAN DFPT permittivity and Born charges with their ground state (8 atoms, 54 k-points): 3.3 min on 4 vCPUs (Intel Xeon).", "Our DFT code, r²SCAN DFPT Γ-point phonons with their ground state (8 atoms, 54 k-points): 17 min on 4 vCPUs (Intel Xeon).", "pydefect, finite-size charge corrections, 7 runs: 2 to 3 s each on 4 vCPUs (Intel Xeon), summing to 16 s.", "Its runs, timed or not, include those on the perfect crystal, and any on an element, but not those behind its hull of competing phases."]}}